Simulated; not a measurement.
{"formula": "Pb2O(CO3)", "space_group": "P2_12_12_1", "property": "spin–orbit splittings at the band edges", "method": {"name": "r²SCAN with spin–orbit coupling", "program": "dft", "known_error": "In our tests on 11 semiconductors with no atom heavier than tellurium, r²SCAN's split-off energies were typically 5% under the measured ones (in Carrier and Wei, arXiv:cond-mat/0403409), while its gaps are usually too narrow, and its spin splittings have had only one test against measurement (Sakano et al., arXiv:1205.3005)."}, "notes": ["The bands, and so the gap, were made self-consistent with spin–orbit coupling, with no atom moved.", "Coordinates of k are in the reciprocal axes of the conventional cell.", "The remaining notes are on the crystal's structure and ground state.", "The gap in r²SCAN is typically 20 to 30% too narrow, by our tests.", "With spin–orbit coupling a gap in r²SCAN is usually too narrow, so it needn't be nearer the real one than the gap without."], "values": {"r²SCAN_gap_without_the_coupling_eV": 3.88, "r²SCAN_gap_with_the_coupling_eV": 3.56, "valence_top_at": "Γ", "conduction_bottom_at": "near k = (0.1, 0.38, 0)", "valence_spin_splitting_meV": 0, "valence_spin_splitting_coefficient_α_eV_Å": "under 0.05", "conduction_spin_splitting_meV": 120, "conduction_spin_splitting_coefficient_α_eV_Å": 1.0}, "structure": {"cell": {"a": 5.154, "b": 9.412, "c": 9.29}, "sites": [["Pb", "4a", 0.0116, 0.0479, 0.0745], ["Pb", "4a", 0.0454, 0.2393, 0.6536], ["C", "4a", 0.0093, 0.5037, 0.1069], ["O", "4a", 0.0159, 0.4933, 0.9676], ["O", "4a", 0.0429, 0.8172, 0.0683], ["O", "4a", 0.2072, 0.9997, 0.3264], ["O", "4a", 0.2237, 0.517, 0.1768]], "relaxed_in": "r²SCAN", "starting_structure": "a measured one from the Crystallography Open Database"}, "ground_state": {"method": "r²SCAN", "program": "dft", "energy_above_hull_meV_per_atom": 0, "magnetic_order": "none"}, "notes_on_the_results": {"notes": ["Without the coupling, neither edge is a threefold level that lies clear of the other bands, so no split-off energy is given.", "Spins at the valence edge: the band's two branches lie within 1 meV of each other. Near Γ they have no splitting that is linear in k, or one with a coefficient under 0.05 eV Å. The fit gives about 0.019, which is too small to be resolved here.", "Spins at the conduction edge: the band's two branches lie 120 meV apart. The edge lies 0.152 Å⁻¹ from the zone-boundary point k = (0, 0.5, 0), where time reversal makes them meet, and 47 meV lower than the band there. Near that point they part by 2αk, with a linear coefficient α of 1.02 eV Å along [0 1 0] and next to nothing across it. The edge's offset is partly in a direction with less splitting, and parts the levels only as 0.083 Å⁻¹ would at the largest α. The spins keep mostly to one axis, along [0 1 0]. Their component along it makes up 100% of their squared length, with each direction of k weighted by its splitting squared. Rashba's pattern makes up 0% of the spins' squared length, with the same weights."]}, "run_times": {"this_property": ["r²SCAN+SOC single point with band energies (28 atoms, 24 k-points, with a search for the band edges over many further k-points): 4.5 min on 16 vCPUs (AMD EPYC)."]}}